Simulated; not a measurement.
{"formula": "Co7Ga", "space_group": "Fm-3m", "property": "plasma frequency and Fermi velocity", "method": {"name": "r²SCAN", "program": "The DFT code and BoltzTraP2 26.3.1", "known_error": "In our tests on 28 metals, its plasma frequencies missed the measured ones by 13% in the median and were mostly too high, most of all in the magnets Fe and FeSn, at 1.7 and 2.6 times the measured."}, "notes": ["BoltzTraP2 interpolated the bands from 511 irreducible k-points. The sums over the Fermi surface are at 300 K, without spin–orbit coupling. The plasma frequency is Drude's, unscreened. All electrons are taken to have one mean free path λ, which isn't calculated. Correlations that make electrons heavier are left out.", "These are the figures of the magnetic order that is given, and can change much with that order.", "The remaining notes are on the crystal's structure and ground state.", "r²SCAN puts the magnetic metals Cr, Fe and Co too low in energy beside many of their compounds, so one that has been made can seem unstable, most of all where that element is among its competing phases.", "r²SCAN can give a metal moments that are too large, or that the real one lacks, and can choose the wrong order."], "structure": {"cell": {"a": 7.099}, "sites": [["Co", "4a", 0, 0, 0], ["Co", "24d", 0, 0.25, 0.25], ["Ga", "4b", 0.5, 0.5, 0.5]], "relaxed_in": "r²SCAN", "starting_structure": "a guess, made by putting other elements into a known structure and scaling its cell"}, "values": {"plasma_frequency_eV": 4.44, "rms_fermi_velocity_1e5_m_per_s": 3.28, "resistivity_times_mean_free_path_1e-16_ohm_m2": 12.6, "spin_polarisation_of_current_percent": 67}, "ground_state": {"method": "r²SCAN", "program": "dft", "energy_above_hull_meV_per_atom": 50, "magnetic_order": "ferromagnetic"}, "notes_on_the_results": {"notes": ["The mean plasma frequency is 4.06 eV for the majority spin and 1.80 eV for the minority spin, which add in squares. In these sums the two spins have 0.12 and 0.67 states per eV and atom, with root-mean-square velocities of 7.82 and 1.44 × 10⁵ m/s. With one relaxation time, the current's spin polarisation is 67%, in favour of the majority spin."]}, "run_times": {"this_property": ["r²SCAN single point with band energies, 2 runs (8 atoms, 1,024 k-points, spin-polarised): 21 s (bands at 35 k-points) and 23 s (bands at 84 k-points) on 4 vCPUs (AMD EPYC).", "r²SCAN single point with band energies, 5 runs (8 atoms, 1,024 k-points, spin-polarised): from 11 s (bands at 195 k-points) to 20 s (bands at 511 k-points) on 16 vCPUs (AMD EPYC), summing to 77 s.", "BoltzTraP2, band interpolation and Boltzmann transport, 4 runs (8 atoms, 14 bands): from 30 s (35 irreducible k-points) to 51 s (511 irreducible k-points) on 4 vCPUs (Intel Xeon), summing to 2.8 min.", "Together these used 35 vCPU-minutes."]}}